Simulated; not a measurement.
{"formula": "Cu3Ti2Ta2O12", "space_group": "C2/m", "property": "Bader charges", "method": {"name": "r²SCAN+U (U = 3 eV on Cu and 1.4 eV on Ti), with Bader's analysis of the density", "program": "our DFT code", "known_error": "In our tests on over 100 crystals, our DFT code's and VASP's mean charges of an element differed by 0.01 e in the median, and by about 0.3 e at most, in perchlorates, where our DFT code's match a calculation with all the electrons."}, "notes": ["Sites are numbered by element in the order of the structure's list, and are given only where an element's atoms differ by 0.05 e or more.", "A Bader charge is not an oxidation state: in a salt it's usually smaller, and in an alloy it also counts how the atoms share the space.", "Our own script averages the atoms' charges, and gives any maximum of the density on a bond between two like atoms of a non-metal or metalloid to those atoms.", "The values leave out spin–orbit coupling.", "The remaining notes are on the crystal's structure and ground state.", "In our tests on ten oxides and oxychlorides of divalent Cu, the gap in r²SCAN with a U missed measured ones by 0.4 eV on average, and was from 1.0 too narrow to 0.4 too wide.", "r²SCAN+U can choose the wrong magnetic order, or give one to a crystal that really has none."], "structure": {"cell": {"a": 10.477, "b": 7.45, "c": 7.443, "beta": 134.71}, "sites": [["Cu", "2a", 0, 0, 0], ["Cu", "2b", 0, 0.5, 0], ["Cu", "2c", 0, 0, 0.5], ["Ti", "4e", 0.25, 0.25, 0], ["Ta", "4f", 0.25, 0.25, 0.5], ["O", "4i", 0.3146, 0, 0.0025], ["O", "4i", 0.3191, 0, 0.629], ["O", "8j", 0.0001, 0.1889, 0.6833], ["O", "8j", 0.189, 0.1833, 0.1889]], "relaxed_in": "r²SCAN+U (U = 3 eV on Cu and 1.4 eV on Ti)", "starting_structure": "a calculated one from the Materials Project"}, "values": {"mean_charges_e": {"Cu": 1.24, "Ti": 2.43, "Ta": 3.05, "O": -1.22}, "charges_of_unlike_sites_e": {"O1": -1.19, "O2": -1.25, "O3": -1.22, "O4": -1.22}, "mean_basin_volumes_Å3": {"Cu": 9.3, "Ti": 6.9, "Ta": 8.9, "O": 12.1}}, "ground_state": {"method": "r²SCAN+U", "program": "our DFT code", "energy_above_hull_meV_per_atom": 16, "magnetic_order": "antiferromagnetic"}, "run_times": {"this_property": ["Our DFT code, r²SCAN+U single point with Bader charges (38 atoms, 96 k-points, spin-polarised): 70 s on 16 vCPUs (AMD EPYC)."]}}